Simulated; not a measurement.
{"formula": "CsBeAs", "space_group": "C2/m", "property": "Bader charges", "method": {"name": "r²SCAN+rVV10, with Bader's analysis of the density", "program": "our DFT code", "known_error": "In our tests on over 100 crystals, our DFT code's and VASP's mean charges of an element differed by 0.01 e in the median, and by about 0.3 e at most, in perchlorates, where our DFT code's match a calculation with all the electrons."}, "notes": ["A Bader charge is not an oxidation state: in a salt it's usually smaller, and in an alloy it also counts how the atoms share the space.", "Our own script averages the atoms' charges, and gives any maximum of the density on a bond between two like atoms of a non-metal or metalloid to those atoms.", "The remaining notes are on the crystal's structure and ground state.", "The gap in r²SCAN+rVV10 is typically 20 to 30% too narrow, by our tests."], "structure": {"cell": {"a": 13.997, "b": 3.86, "c": 6.611, "beta": 106.71}, "sites": [["Cs", "4i", 0.0904, 0, 0.3098], ["Be", "4i", 0.2164, 0, 0.923], ["As", "4i", 0.3572, 0, 0.1917]], "relaxed_in": "r²SCAN+rVV10", "starting_structure": "a calculated one from the Open Quantum Materials Database"}, "values": {"mean_charges_e": {"Cs": 0.73, "Be": 1.56, "As": -2.29}, "mean_basin_volumes_Å3": {"Cs": 37.5, "Be": 3.2, "As": 44.8}}, "ground_state": {"method": "r²SCAN+rVV10", "program": "our DFT code", "energy_above_hull_meV_per_atom": 0, "magnetic_order": "none"}, "run_times": {"this_property": ["Our DFT code, r²SCAN+rVV10 single point with Bader charges (6 atoms, 240 k-points): 20 s on 4 vCPUs (Intel Xeon)."]}}